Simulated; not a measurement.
{"formula": "Ba2GdCl7", "space_group": "P2_1/c", "property": "lattice thermal conductivity", "of": {"temperature_K": 300}, "method": {"name": "the phonons' Boltzmann equation with three-phonon, four-phonon and isotope scattering but none by spins, and wave-like tunnelling between branches, on forces from r²SCAN+rVV10", "program": "The DFT code, phono3py 4.13 and FourPhonon 1.3, with our own scripts for the force constants", "known_error": "In our test of r²SCAN near 300 K on 7 crystals with such strongly damped phonons, it was typically a factor of 1.4 from the measured value, and mostly too low. None of those was a metal or a magnet, or held hydrogen."}, "notes": ["The conductivity is a mean over directions, for the perfect lattice as it is at 0 K, whether or not that survives to this temperature.", "The force constants were fitted to the forces in 70 randomly displaced supercells, with Born charges found by perturbation theory with PBEsol, on the crystal as relaxed in that.", "The forces are those of the ferromagnetic state that was calculated, at 0 K. Heat that the spins carry is left out, and so is their scattering of phonons. That scattering would lower the lattice's part, above all where the spins are disordered. In our test at 300 K, MnF₂, MnO and MnTe, and NiO and Fe₂O₃ with a U, came out at 0.7 to 1.4 times their measured conductivities, but Cr₂O₃ at 3.4 times.", "The strongest bonds set the cubic forces' share, which says little of a loosely held atom.", "The carriers' medians are weighted by the heat that each mode carries, and that of the free path needn't be the product of the other two. These medians follow whichever modes still carry the heat, so more scattering can raise them.", "Branches are counted from the lowest at each wavevector.", "The phonons' mesh has 105 wavevectors, and a listed mode's share of the heat is that of all its equivalent wavevectors together. The modes nearest Γ also stand for the longer waves that the mesh misses, so their shares, and those of the lowest frequencies, depend on the mesh.", "Tunnelling between branches is in the conductivity, and is left out of the shares of the heat and of the medians.", "An element's sites are numbered in the order in which the structure lists them.", "The heat capacity and the diffusivity too are the vibrations' alone.", "Wavevectors q are in the reciprocal axes of the conventional cell.", "The remaining notes are on the crystal's structure and ground state.", "The gap of a halide in r²SCAN+rVV10 is typically 25 to 35% too narrow, by our tests.", "r²SCAN+rVV10 can choose the wrong magnetic order, or give one to a crystal that really has none."], "caution": "Some of these results are doubtful; see the notes after them.", "structure": {"cell": {"a": 6.763, "b": 15.57, "c": 10.53, "beta": 90.66}, "sites": [["Ba", "4e", 0.2361, 0.0616, 0.3248], ["Ba", "4e", 0.2369, 0.7209, 0.4486], ["Gd", "4e", 0.2825, 0.1266, 0.7839], ["Cl", "4e", 0.0087, 0.242, 0.305], ["Cl", "4e", 0.0104, 0.1044, 0.5843], ["Cl", "4e", 0.2077, 0.5433, 0.2873], ["Cl", "4e", 0.2171, 0.143, 0.0361], ["Cl", "4e", 0.3582, 0.57, 0.6221], ["Cl", "4e", 0.4954, 0.6036, 0.9297], ["Cl", "4e", 0.4963, 0.727, 0.2014]], "relaxed_in": "r²SCAN+rVV10", "starting_structure": "a measured one from the Crystallography Open Database"}, "values": {"conductivity_W_per_m_K": 0.66, "conductivity_by_axis_W_per_m_K": {"a": 0.65, "b": 0.6, "c": 0.71}, "isotopically_pure_conductivity_W_per_m_K": 0.66, "conductivity_in_100_nm_grains_W_per_m_K": 0.59, "conductivity_by_axis_within_one_100_nm_grain_W_per_m_K": {"a": 0.6, "b": 0.56, "c": 0.63}, "frequency_below_which_heat_is_carried_in_100_nm_grains_cm-1": {"50%": 32, "90%": 146}, "percent_of_heat_by_the_lowest_three_branches_in_100_nm_grains": 49, "lattice_thermal_diffusivity_mm2_per_s": 0.46, "isochoric_heat_capacity_MJ_per_m3_K": 1.43, "heat_carriers": {"median_free_path_nm": 12, "median_speed_km_per_s": 1.8, "median_lifetime_ps": 5.3, "percent_of_heat_capacity_that_carries_half_the_heat": 0.5}, "frequency_below_which_heat_is_carried_cm-1": {"50%": 28, "90%": 130}, "percent_of_heat_by_frequency_cm-1": {"0 to 20": 29, "20 to 40": 40, "40 to 60": 10, "60 to 80": 5, "80 to 100": 3, "100 to 120": 2, "120 to 140": 2, "140 to 160": 2, "160 to 180": 2, "180 to 200": 1, "over 200": 4}, "percent_of_heat_by_branch": {"1": 19, "2": 25, "3": 12, "4": 7, "5": 8, "6": 2, "7 to 120": 28}, "modes_that_carry_the_most_heat": [{"branch": 3, "at": "q = (0, 0, 1/5)", "equivalent_wavevectors": 2, "frequency_cm-1": 24, "speed_km_per_s": 3.7, "lifetime_ps": 12, "percent_of_heat": 5.1}, {"branch": 2, "at": "q = (0, 1/3, 0)", "equivalent_wavevectors": 2, "frequency_cm-1": 15, "speed_km_per_s": 2.1, "lifetime_ps": 25, "percent_of_heat": 4.4}, {"branch": 1, "at": "q = (0, 0, 1/5)", "equivalent_wavevectors": 2, "frequency_cm-1": 13, "speed_km_per_s": 2.0, "lifetime_ps": 33, "percent_of_heat": 4.1}, {"branch": 2, "at": "q = (1/7, 0, 0)", "equivalent_wavevectors": 2, "frequency_cm-1": 14, "speed_km_per_s": 2.0, "lifetime_ps": 28, "percent_of_heat": 4.0}, {"branch": 2, "at": "q = (0, 0, 1/5)", "equivalent_wavevectors": 2, "frequency_cm-1": 13, "speed_km_per_s": 2.1, "lifetime_ps": 25, "percent_of_heat": 3.5}, {"branch": 5, "at": "q = (0, 1/3, 1/5)", "equivalent_wavevectors": 4, "frequency_cm-1": 37, "speed_km_per_s": 3.4, "lifetime_ps": 4.6, "percent_of_heat": 3.3}, {"branch": 3, "at": "q = (1/7, 0, 0)", "equivalent_wavevectors": 2, "frequency_cm-1": 22, "speed_km_per_s": 2.8, "lifetime_ps": 9.7, "percent_of_heat": 2.8}, {"branch": 2, "at": "q = (0, 1/3, 1/5)", "equivalent_wavevectors": 4, "frequency_cm-1": 19, "speed_km_per_s": 2.0, "lifetime_ps": 12, "percent_of_heat": 2.8}], "heat_capacity_weighted_anharmonic_linewidth_percent_of_frequency": 5.8, "cubic_forces_at_classical_thermal_displacements_percent_of_harmonic": 21, "four_phonon_percent_of_heat_carrying_phonons_scattering": 12, "tunnelling_percent_of_conductivity": 44}, "ground_state": {"method": "r²SCAN+rVV10", "program": "dft", "energy_above_hull_meV_per_atom": 0, "magnetic_order": "ferromagnetic", "kind_of_order_is_decided_in_this_method": false}, "notes_on_the_results": {"notes": ["The conductivity would be 11% higher without four-phonon scattering, and unchanged in the relaxation-time approximation.", "Our own correction for the longest sound waves, which phono3py's mesh samples poorly, gives 11% of the conductivity.", "The grains' walls are taken to scatter every phonon. The conductivity in grains includes 0.29 W/(m K) of tunnelling, which was calculated again with the walls' scattering added to the modes' widths. The values by axis within one grain include tunnelling.", "Tunnelling isn't calculated again for the mean values without four-phonon scattering and with one isotope of each element, but is held at 0.29 W/(m K).", "By the fitted force constants, the lowest optical mode at Γ is 34 cm⁻¹, moving the atoms mostly along a, with 43% of its kinetic energy on Ba (35% on Ba1), 42% on Cl (16% on Cl4) and 15% on Gd; and the lowest mode of the waves that double the cell, at q = (0, 1/2, 0), is 20 cm⁻¹, with 42% of its kinetic energy on Ba (23% on Ba1 and 19% on Ba2), 35% on Cl and 23% on Gd. Under 40 cm⁻¹ the fit can be off by tens of cm⁻¹, and can hide a weak instability. A mode can be low because its atoms are heavy, so these shares needn't show which atom is held most loosely.", "At 300 K its phonons are strongly damped. Heat then also shifts their frequencies, which is left out, and can change the value by a third or more.", "A separate calculation of its harmonic spectrum, by frozen waves, found no imaginary mode at its own wavevectors.", "The remaining notes are on the crystal's structure and ground state.", "Learned potentials relaxed some other structures of this formula and put them higher, and DFT didn't calculate them, so one may still be lower.", "The magnetic order is undecided, since the lowest states are too close to rank with confidence."]}, "run_times": {"this_property": ["Drawing of randomly displaced supercells: 5 s on 4 vCPUs (AMD EPYC).", "r²SCAN+rVV10 single point, 74 runs (spin-polarised): from 24 s (120 atoms, 1 k-point) to 2.7 min (200 atoms, 2 k-points) on 16 vCPUs, summing to 76 min.", "PBEsol single point, 2 runs (40 atoms, spin-polarised): 17 s (12 k-points) and 35 s (36 k-points) on 16 vCPUs (AMD EPYC).", "PBEsol relaxation (40 atoms, 12 k-points, spin-polarised, 5 steps): 21 s on 16 vCPUs (AMD EPYC).", "PBEsol single point with band energies, 2 runs (40 atoms, 36 k-points, spin-polarised): 39 s (bands at 25 k-points) and 69 s (bands at 36 k-points) on 16 vCPUs (AMD EPYC).", "PBEsol DFPT permittivity and Born charges with their ground state (40 atoms, 16 k-points, further k-points of its own for the field's response, spin-polarised): 2.8 min on 16 vCPUs (AMD EPYC).", "phono3py and FourPhonon, phonon Boltzmann transport with three-phonon scattering and randomly sampled four-phonon processes, after a fit of force constants to given forces (40 atoms, 105 three-phonon q-points): 16 min on 16 vCPUs (AMD EPYC).", "Together these used 26 vCPU-hours."]}}